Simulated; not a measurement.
{"formula": "BaPd(PO4)2", "space_group": "C2/m", "property": "point defect", "of": {"defect": "N on O's site", "site": ["O", "8j", 0.0098, 0.2577, 0.3118]}, "method": {"name": "HSE06 supercell at one k-point, with the atoms held where r²SCAN left them after a search in PBEsol, and corrected for its size", "program": "VASP 6.6.1, with our DFT code for the band gap and the permittivities, and pydefect 0.10.1 for the correction"}, "notes": ["Only the nearest neighbours are listed, so longer bonds may be left out.", "The remaining notes are on the crystal's structure and ground state.", "In our tests on compounds of Rh, Ir, Pd, Pt or Au with oxygen or a halogen, the gap in r²SCAN was typically 30 to 50% narrower than HSE06's, which may itself be too wide."], "caution": "Some of these results are doubtful; see the notes after them.", "structure": {"cell": {"a": 7.972, "b": 5.216, "c": 7.779, "beta": 95.59}, "sites": [["Ba", "2a", 0, 0, 0], ["Pd", "2c", 0, 0, 0.5], ["P", "4i", 0.3747, 0, 0.6963], ["O", "4i", 0.2471, 0, 0.5371], ["O", "4i", 0.3152, 0, 0.8753], ["O", "8j", 0.0098, 0.2577, 0.3118]], "relaxed_in": "r²SCAN", "starting_structure": "a calculated one from the Open Quantum Materials Database"}, "values": {"host_band_gap_eV": 2.6, "stable_charges": [0, -1], "transition_levels": [{"charges": "0/-1", "above_valence_band_eV": 2.43, "below_conduction_band_eV": 0.17}]}, "ground_state": {"method": "r²SCAN", "program": "our DFT code", "energy_above_hull_meV_per_atom": 2, "magnetic_order": "none"}, "notes_on_the_results": {"notes": ["Charges from +1 to −1 were calculated, in a supercell of 96 atoms whose images lie 10.6 Å apart. There, at one mean-value k-point, away from Γ, VASP relaxed eleven defect structures with PBEsol, and then, with r²SCAN, the best at each charge that the defect held. A relaxation stops, often at its first step in the second functional, once it is predicted to gain under 4 meV more in the first or 8 meV in the second, and that gain is counted. One that runs out of steps may have up to 50 meV left. The size correction (after Kumagai and Oba) uses a static permittivity of 7.2 to 12.8 by axis. Of three sites it is on the one that is lowest at a charge of −1, by 0.35 and 0.84 eV in PBEsol. Its other charges were started only there, and on another site its levels may differ.", "VASP then ran HSE06 on three of the defect's structures and on the perfect cell, with the atoms held. Those are the states that were stable in r²SCAN or might become so, and the hybrid hasn't tested any other charge. The valence-band top is the perfect cell's highest level, moved by r²SCAN's step from its k-point to the true top, and the gap of 2.6 eV is HSE06's by our DFT code.", "As the Fermi level rises through the gap, the defect's charge goes from 0 to −1. (0/−1) lies 2.43 eV above the valence-band top and 0.17 eV below the conduction-band bottom. No positive state was found to be stable in the gap (though the crossing (+1/0) lies only 0.49 eV inside the valence band).", "Counting from the valence-band top, the study from r²SCAN's energies, in the same gap, has (+1/0) at 0.40 eV; (0/−1) at 2.44 eV.", "At a charge of −1, it has 1 P at 1.60 Å and 1 Pd at 1.97 Å, where O had 1 P at 1.57 Å and 1 Pd at 1.99 Å. At a charge of 0, with one unpaired electron and 79% of the atoms' spin on one N, it has 1 P at 1.67 Å and 1 Pd at 1.95 Å, where O had 1 P at 1.57 Å and 1 Pd at 1.99 Å.", "At a charge of +1, HSE06 leaves a force of 1.8 eV/Å, net of any in the perfect cell, on an atom of a localised state that misses being stable by 0.49 eV, so that state might gain up to some tenths of an eV by relaxing.", "Not every starting structure settled in the search for a distortion that traps a hole at a charge of −1, so a lower state at a charge of 0 may have been missed.", "In the study in r²SCAN, the last electron at a charge of −1 is bound hardly more deeply, if at all, than one that traps itself in the perfect crystal, which gains 0.48 eV with its self-interaction avoided. So it may belong or pass to the host, and that charge may not be stable. In such a compound of Pd, HSE06's gap may be too wide as well as too narrow, and the levels' depths err with it."], "on_the_method": {"known_error": "Only two deep acceptors' levels were checked, which were 0.06 and 0.13 eV deeper than measured."}}, "run_times": {"this_property": ["Our DFT code, r²SCAN single point (12 atoms, 64 k-points): 9 s on 4 vCPUs (Intel Xeon).", "Our DFT code, HSE06 single point with band energies (12 atoms, 108 k-points, bands at 9 k-points): 4.3 min on 16 vCPUs (Intel Xeon).", "Our DFT code, r²SCAN single point with band energies (12 atoms, 108 k-points, bands at 4 k-points): 15 s on 4 vCPUs (Intel Xeon).", "Our DFT code, r²SCAN DFPT Γ-point phonons, permittivity and Born charges with their ground state (12 atoms, 96 k-points, further k-points of its own for the field's response): 31 s on 16 vCPUs (Intel Xeon).", "pydefect, finite-size charge corrections, 18 runs: 2 to 3 s each on 4 vCPUs, summing to 42 s.", "Its runs, timed or not, include those on the perfect crystal, and the semilocal search for the defect's structures."]}}